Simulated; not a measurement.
{"formula": "Y3PdPt8", "space_group": "R3m", "property": "Bader charges", "method": {"name": "r²SCAN, with Bader's analysis of the density", "program": "our DFT code", "known_error": "In our tests on over 100 crystals, our DFT code's and VASP's mean charges of an element differed by 0.01 e in the median, and by about 0.3 e at most, in perchlorates, where our DFT code's match a calculation with all the electrons."}, "notes": ["Sites are numbered by element in the order of the structure's list, and are given only where an element's atoms differ by 0.05 e or more.", "A Bader charge is not an oxidation state: in a salt it's usually smaller, and in an alloy it also counts how the atoms share the space.", "Our own script averages the atoms' charges, and gives any maximum of the density on a bond between two like atoms of a non-metal or metalloid to those atoms.", "Electrons between the atoms, as in an electride, count as an atom's unless the density has a maximum there.", "The values leave out spin–orbit coupling."], "values": {"mean_charges_e": {"Y": 1.83, "Pd": -0.24, "Pt": -0.66}, "charges_of_unlike_sites_e": {"Y1": 1.86, "Y2": 1.84, "Y3": 1.81, "Pt1": -0.53, "Pt2": -0.75, "Pt3": -0.66, "Pt4": -0.67}, "mean_basin_volumes_Å3": {"Y": 14.3, "Pd": 18.9, "Pt": 19.5}}, "structure": {"cell": {"a": 5.353, "c": 26.32}, "sites": [["Y", "3a", 0, 0, 0], ["Y", "3a", 0, 0, 0.1315], ["Y", "3a", 0, 0, 0.5226], ["Pd", "3a", 0, 0, 0.6402], ["Pt", "3a", 0, 0, 0.3209], ["Pt", "3a", 0, 0, 0.8209], ["Pt", "9b", 0.1667, 0.8333, 0.4047], ["Pt", "9b", 0.1681, 0.8319, 0.9038]], "relaxed_in": "r²SCAN", "starting_structure": "a calculated one from the Alexandria database"}, "ground_state": {"method": "r²SCAN", "program": "our DFT code", "energy_above_hull_meV_per_atom": 33, "magnetic_order": "none"}, "run_times": {"this_property": ["Our DFT code, r²SCAN single point with Bader charges (12 atoms, 500 k-points): 80 s on 4 vCPUs (Intel Xeon)."]}}